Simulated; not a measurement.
{"material": "Y₃Au₂ on ZnTe(110)", "family": "metallic compounds on III–V and II–VI semiconductors", "design": {"semiconductor": "ZnTe", "face": "(110)", "contact": "Y3Au2"}, "name": "Y₃Au₂ on ZnTe(110)", "semiconductor": "ZnTe", "semiconductor_face": "(110)", "contact": "Y3Au2", "contact_structure": "relaxed from COD 2018283", "contact_space_group": "P4/mbm", "spin": "none, so any magnetic order is left out", "terminating_element": null, "segregated_element": null, "method": "Periodic cells of alternating semiconductor and contact, each with two interfaces and its own orientation of the contact, which takes the strain. The learned potential PET-MAD chose each cell's endings and arrangement. Our DFT code then relaxed all but the semiconductor's middle in r²SCAN (PAW, 480 eV). A barrier joins r²SCAN's Fermi level to the bulk's HSE06 band edges through the electrostatic potential in that middle, with spin–orbit coupling in the valence edge. It and the interface energy are means of the cell's two interfaces. The interface energy is against the bulk semiconductor and the strained contact, whose strain energy is the learned potential's, at the chemical potentials given, which are in the middle of any range that is left free, and against the pure element for any added atoms. That with no reservoir has each cell at the potentials that favour it least, of those that the two crystals allow. A relaxation has settled once its forces are under 0.12 eV/Å and the next step promises under 0.03 eV, or once they are under 0.35 eV/Å and two steps have gained under 0.03 eV.", "check_against_measurements": {"summary": "This method failed its comparison with measurements on such contacts. Against 47 published barriers of cleanly laid contacts on III–V crystals, nearly all pure metals and two on an antimony-covered face, it was 0.30 eV off (root mean square), and 0.19 eV too low on average. The difference between two contacts on one crystal was 0.22 eV off, which is worse than the 0.17 eV of predicting none, though the difference between two semiconductors under one metal did beat that. These compounds, the ordered alloys and interface energies are unchecked. So these values are this method's, and aren't known to be a real contact's.", "properties": {}}, "notes": ["every interface is clean and at 0 K; the search lets the outer 3 to 4 Å of each crystal mix, which for a reactive metal can take up most or all of the contact, as that may be only 11 Å thick", "the search is short and can miss the lowest arrangement, and the barriers have no image lowering or band bending", "the k-mesh is shifted to leave out the zone's centre, so states at a band's very edge aren't sampled; a negative barrier means that the Fermi level lies in the band, and its size is rough", "VASP supplied the band edges' small steps from the k-mesh to the true extrema, and the spin–orbit shift", "the comparison with measurements above has no II–VI crystal; in a separate one, electron barriers on ZnS, ZnTe and CdTe were nearly 0.4 eV too low"], "caution": "Some of these results are doubtful; see the notes after them.", "electron_barrier_eV": 0.72, "hole_barrier_eV": 1.24, "hse06_band_gap_eV": 1.96, "interface_energy_J_per_m2": -0.74, "interface_energy_with_no_reservoir_J_per_m2": -0.28, "values_are": "means over the cells", "cells_without_a_result": 0, "barrier_standard_error_eV": 0.14, "barrier_standard_error_is": "from the 0.14 eV by which such a contact's cells usually scatter", "chemical_potentials_against_the_elements_eV": {"Zn": -0.57, "Te": -0.57, "Y": -0.65, "Au": -0.98}, "cells": [{"contact_face": "(100)", "contact_strains_percent": [6.6, 6.4], "area_angstrom2": 105.8, "formula": "Au29Te50Y45Zn41", "electron_barrier_eV": 0.72, "hole_barrier_eV": 1.24, "interface_energy_J_per_m2": -0.74, "rough_electron_barriers_at_the_semiconductors_upper_and_lower_faces_from_the_field_in_its_middle_eV": [0.8, 0.65], "depth_of_the_deepest_atom_whose_bonding_differs_from_the_bulks_angstrom": 4.2, "k_mesh": [4, 2, 1], "largest_force_eV_per_angstrom": 0.054, "relaxation_settled": true, "thickest_mixed_layer_angstrom": 3.8, "contact_atoms": 74, "contact_atoms_over_3.6_angstrom_from_the_semiconductors": 45, "structure_from_the_learned_potential": {"lattice_angstrom": [[8.647, 0.0, 0.0], [0.0, 12.229, 0.0], [-2.215, -5.3, 43.655]], "species": ["Y", "Y", "Y", "Au", "Au", "Au", "Au", "Au", "Y", "Y", "Y", "Y", "Te", "Y", "Y", "Te", "Zn", "Te", "Te", "Te", "Te", "Zn", "Te", "Te", "Te", "Zn", "Zn", "Zn", "Te", "Zn", "Te", "Zn", "Te", "Zn", "Te", "Zn", "Te", "Te", "Te", "Te", "Zn", "Zn", "Zn", "Zn", "Te", "Te", "Te", "Te", "Zn", "Zn", "Zn", "Zn", "Te", "Te", "Te", "Te", "Zn", "Zn", "Zn", "Zn", "Te", "Te", "Te", "Te", "Zn", "Zn", "Zn", "Zn", "Te", "Te", "Te", "Te", "Zn", "Zn", "Zn", "Zn", "Te", "Te", "Te", "Te", "Zn", "Zn", "Zn", "Zn", "Te", "Te", "Zn", "Te", "Zn", "Zn", "Te", "Zn", "Zn", "Zn", "Zn", "Zn", "Te", "Te", "Te", "Y", "Te", "Te", "Te", "Y", "Y", "Te", "Te", "Au", "Y", "Y", "Y", "Au", "Te", "Au", "Y", "Y", "Y", "Au", "Au", "Au", "Y", "Y", "Y", "Au", "Au", "Au", "Y", "Y", "Y", "Y", "Y", "Y", "Au", "Au", "Au", "Y", "Y", "Y", "Au", "Au", "Au", "Y", "Y", "Y", "Y", "Y", "Y", "Au", "Au", "Au", "Y", "Y", "Y", "Au", "Au", "Au", "Y", "Y", "Y", "Y", "Y", "Y", "Au", "Au", "Au"], "cartesian_positions_angstrom": [[1.21, 5.681, -15.953], [1.269, 0.681, -15.566], [1.341, 9.398, -15.556], [2.278, 3.216, -15.266], [3.709, 11.315, -15.437], [7.044, 0.775, -14.583], [6.815, 5.192, -14.564], [6.96, 9.734, -14.495], [4.338, 7.321, -14.407], [4.843, 3.009, -13.919], [8.613, 3.268, -13.127], [8.456, 7.142, -13.164], [2.434, 5.282, -13.069], [8.608, 11.37, -12.553], [4.462, 11.22, -12.713], [2.145, 9.063, -12.454], [5.808, 5.439, -12.165], [2.265, 1.278, -12.161], [6.045, 8.442, -11.904], [6.443, 1.306, -11.711], [0.004, 4.599, -10.044], [2.221, 3.05, -9.915], [4.441, 4.591, -9.867], [8.565, 10.742, -9.577], [4.242, 10.877, -9.599], [6.554, 3.062, -9.562], [2.129, 9.345, -9.542], [6.345, 9.343, -9.376], [2.14, 1.642, -7.642], [0.028, 6.024, -7.63], [2.173, 7.568, -7.624], [4.335, 6.036, -7.595], [6.494, 7.545, -7.537], [0.034, 0.076, -7.465], [6.494, 1.516, -7.498], [4.266, 0.12, -7.442], [0.0, 10.701, -5.405], [0.0, 4.586, -5.405], [4.324, 10.701, -5.405], [4.324, 4.586, -5.405], [2.162, 3.057, -5.405], [2.162, 9.172, -5.405], [6.486, 3.057, -5.405], [6.486, 9.172, -5.405], [2.162, 1.529, -3.243], [2.162, 7.643, -3.243], [6.486, 1.529, -3.243], [6.486, 7.643, -3.243], [4.324, 6.115, -3.243], [4.324, 0.0, -3.243], [0.0, 6.115, -3.243], [0.0, 0.0, -3.243], [4.324, 4.586, -1.081], [4.324, 10.701, -1.081], [0.0, 4.586, -1.081], [0.0, 10.701, -1.081], [6.486, 9.172, -1.081], [6.486, 3.057, -1.081], [2.162, 9.172, -1.081], [2.162, 3.057, -1.081], [6.486, 7.643, 1.081], [6.486, 1.529, 1.081], [2.162, 7.643, 1.081], [2.162, 1.529, 1.081], [0.0, 0.0, 1.081], [0.0, 6.115, 1.081], [4.324, 0.0, 1.081], [4.324, 6.115, 1.081], [0.0, 10.701, 3.243], [0.0, 4.586, 3.243], [4.324, 10.701, 3.243], [4.324, 4.586, 3.243], [2.162, 3.057, 3.243], [2.162, 9.172, 3.243], [6.486, 3.057, 3.243], [6.486, 9.172, 3.243], [2.162, 1.529, 5.405], [2.162, 7.643, 5.405], [6.486, 1.529, 5.405], [6.486, 7.643, 5.405], [4.324, 6.115, 5.405], [4.324, 0.0, 5.405], [0.0, 6.115, 5.405], [0.0, 0.0, 5.405], [4.416, 10.562, 7.463], [4.138, 4.443, 7.58], [6.708, 9.247, 7.534], [-0.058, 4.605, 7.594], [2.18, 9.163, 7.565], [6.429, 3.041, 7.6], [0.181, 10.891, 7.697], [1.888, 2.743, 7.721], [3.964, 0.312, 9.014], [1.372, 0.72, 9.078], [4.398, 6.342, 9.314], [0.162, 6.159, 9.735], [6.603, 7.738, 9.694], [6.177, 1.567, 9.838], [2.28, 7.847, 9.958], [3.242, 2.695, 10.466], [0.708, 4.156, 11.65], [2.144, 12.324, 11.621], [4.773, 5.013, 11.718], [4.656, 7.99, 12.158], [6.726, 2.912, 12.5], [7.53, 7.997, 13.363], [7.426, 12.354, 13.459], [4.307, 0.85, 13.932], [1.053, 10.229, 13.75], [1.115, 5.897, 14.213], [1.508, 1.996, 14.174], [4.401, 3.502, 14.346], [4.011, 10.168, 14.128], [3.9, 6.208, 14.344], [6.428, 5.879, 15.76], [6.556, 10.105, 15.773], [6.387, 1.911, 15.949], [8.751, 3.867, 16.009], [0.388, 12.09, 15.987], [0.335, 8.175, 15.976], [3.306, 8.09, 16.43], [3.326, 12.079, 16.623], [3.301, 3.996, 16.946], [6.612, 8.026, 17.808], [6.693, 12.047, 17.957], [6.359, 4.0, 17.982], [0.576, 6.078, 18.079], [0.639, 10.117, 18.171], [0.633, 1.826, 18.187], [4.835, 6.18, 19.365], [4.855, 10.064, 19.279], [4.874, 1.749, 19.438], [2.358, 8.083, 19.469], [2.423, 12.062, 19.536], [2.204, 3.968, 19.686], [7.694, 8.088, 20.604], [7.679, 12.045, 20.777], [7.717, 3.984, 20.543], [4.568, 8.127, 21.579], [4.646, 12.002, 21.689], [4.624, 3.981, 21.405], [1.939, 6.14, 21.682], [1.951, 10.087, 21.734], [1.947, 1.785, 21.741], [6.226, 5.996, 23.11], [6.27, 9.939, 23.251], [6.28, 2.033, 23.182], [8.888, 8.093, 23.288], [8.915, 12.075, 23.429], [8.95, 3.968, 23.183], [3.409, 8.144, 24.318], [3.448, 12.059, 24.439], [3.436, 3.958, 24.075], [6.639, 7.856, 25.361], [6.468, 12.149, 25.163], [6.658, 4.063, 25.344], [0.635, 5.971, 25.278], [0.478, 10.005, 25.529], [0.712, 2.051, 25.357], [4.589, 5.99, 26.756], [5.114, 10.03, 27.009], [4.861, 2.08, 26.905], [2.486, 8.41, 27.111], [2.306, 11.977, 27.186], [2.45, 3.806, 26.914]]}, "structure_relaxed_in_r2scan": {"lattice_angstrom": [[8.647, 0.0, 0.0], [0.0, 12.229, 0.0], [-2.232, -5.28, 43.68]], "species": ["Y", "Y", "Y", "Au", "Au", "Au", "Au", "Au", "Y", "Y", "Y", "Y", "Te", "Y", "Y", "Te", "Zn", "Te", "Te", "Te", "Te", "Zn", "Te", "Te", "Te", "Zn", "Zn", "Zn", "Te", "Zn", "Te", "Zn", "Te", "Zn", "Te", "Zn", "Te", "Te", "Te", "Te", "Zn", "Zn", "Zn", "Zn", "Te", "Te", "Te", "Te", "Zn", "Zn", "Zn", "Zn", "Te", "Te", "Te", "Te", "Zn", "Zn", "Zn", "Zn", "Te", "Te", "Te", "Te", "Zn", "Zn", "Zn", "Zn", "Te", "Te", "Te", "Te", "Zn", "Zn", "Zn", "Zn", "Te", "Te", "Te", "Te", "Zn", "Zn", "Zn", "Zn", "Te", "Te", "Zn", "Te", "Zn", "Zn", "Te", "Zn", "Zn", "Zn", "Zn", "Zn", "Te", "Te", "Te", "Y", "Te", "Te", "Te", "Y", "Y", "Te", "Te", "Au", "Y", "Y", "Y", "Au", "Te", "Au", "Y", "Y", "Y", "Au", "Au", "Au", "Y", "Y", "Y", "Au", "Au", "Au", "Y", "Y", "Y", "Y", "Y", "Y", "Au", "Au", "Au", "Y", "Y", "Y", "Au", "Au", "Au", "Y", "Y", "Y", "Y", "Y", "Y", "Au", "Au", "Au", "Y", "Y", "Y", "Au", "Au", "Au", "Y", "Y", "Y", "Y", "Y", "Y", "Au", "Au", "Au"], "cartesian_positions_angstrom": [[1.204, 5.616, -15.888], [1.288, 0.673, -15.568], [1.383, 9.365, -15.581], [2.255, 3.175, -15.196], [3.759, 11.35, -15.468], [7.072, 0.839, -14.598], [6.85, 5.173, -14.593], [7.067, 9.565, -14.624], [4.35, 7.306, -14.404], [4.866, 2.996, -13.998], [8.587, 3.267, -13.092], [8.49, 7.161, -13.18], [2.42, 5.282, -13.015], [8.481, 11.306, -12.611], [4.405, 11.268, -12.717], [2.145, 9.103, -12.461], [5.88, 5.389, -12.186], [2.215, 1.27, -12.203], [6.105, 8.596, -11.972], [6.4, 1.351, -11.71], [-0.014, 4.602, -9.992], [2.211, 3.046, -9.991], [4.426, 4.588, -9.866], [8.58, 10.763, -9.568], [4.246, 10.862, -9.583], [6.528, 3.049, -9.569], [2.127, 9.353, -9.56], [6.368, 9.35, -9.402], [2.138, 1.665, -7.646], [0.024, 6.034, -7.64], [2.172, 7.576, -7.621], [4.331, 6.029, -7.63], [6.49, 7.554, -7.534], [0.046, 0.089, -7.48], [6.489, 1.513, -7.479], [4.248, 0.129, -7.46], [0.0, 10.701, -5.405], [0.0, 4.586, -5.405], [4.324, 10.701, -5.405], [4.324, 4.586, -5.405], [2.162, 3.057, -5.405], [2.162, 9.172, -5.405], [6.486, 3.057, -5.405], [6.486, 9.172, -5.405], [2.162, 1.529, -3.243], [2.162, 7.643, -3.243], [6.486, 1.529, -3.243], [6.486, 7.643, -3.243], [4.324, 6.115, -3.243], [4.324, 0.0, -3.243], [0.0, 6.115, -3.243], [0.0, 0.0, -3.243], [4.324, 4.586, -1.081], [4.324, 10.701, -1.081], [0.0, 4.586, -1.081], [0.0, 10.701, -1.081], [6.486, 9.172, -1.081], [6.486, 3.057, -1.081], [2.162, 9.172, -1.081], [2.162, 3.057, -1.081], [6.486, 7.643, 1.081], [6.486, 1.529, 1.081], [2.162, 7.643, 1.081], [2.162, 1.529, 1.081], [0.0, 0.0, 1.081], [0.0, 6.115, 1.081], [4.324, 0.0, 1.081], [4.324, 6.115, 1.081], [0.0, 10.701, 3.243], [0.0, 4.586, 3.243], [4.324, 10.701, 3.243], [4.324, 4.586, 3.243], [2.162, 3.057, 3.243], [2.162, 9.172, 3.243], [6.486, 3.057, 3.243], [6.486, 9.172, 3.243], [2.162, 1.529, 5.405], [2.162, 7.643, 5.405], [6.486, 1.529, 5.405], [6.486, 7.643, 5.405], [4.324, 6.115, 5.405], [4.324, 0.0, 5.405], [0.0, 6.115, 5.405], [0.0, 0.0, 5.405], [4.483, 10.52, 7.415], [4.072, 4.409, 7.522], [6.761, 9.233, 7.553], [-0.152, 4.647, 7.57], [2.214, 9.171, 7.576], [6.368, 3.036, 7.645], [0.221, 10.892, 7.691], [1.699, 2.781, 7.74], [4.039, 0.261, 8.969], [1.539, 0.697, 9.026], [4.414, 6.266, 9.288], [0.179, 6.161, 9.728], [6.604, 7.704, 9.679], [6.29, 1.481, 9.789], [2.313, 7.804, 9.916], [3.29, 2.626, 10.347], [0.76, 4.159, 11.616], [2.2, 12.356, 11.663], [4.746, 4.946, 11.663], [4.71, 7.885, 12.251], [6.77, 2.909, 12.39], [7.569, 7.978, 13.362], [7.397, 12.362, 13.45], [4.196, 0.876, 14.048], [1.048, 10.248, 13.8], [1.126, 5.882, 14.189], [1.456, 1.991, 14.162], [4.581, 3.625, 14.359], [4.004, 10.122, 14.168], [3.855, 6.326, 14.605], [6.458, 5.844, 15.753], [6.532, 10.053, 15.814], [6.393, 1.895, 15.92], [8.748, 3.88, 15.96], [0.31, 12.073, 15.992], [0.332, 8.186, 15.98], [3.276, 8.181, 16.598], [3.266, 12.073, 16.673], [3.287, 3.972, 16.907], [6.587, 7.995, 17.868], [6.656, 12.062, 17.966], [6.382, 3.96, 17.981], [0.59, 6.092, 18.098], [0.584, 10.118, 18.179], [0.621, 1.845, 18.188], [4.789, 6.132, 19.363], [4.85, 10.097, 19.329], [4.82, 1.8, 19.434], [2.318, 8.08, 19.538], [2.379, 12.092, 19.565], [2.192, 3.977, 19.653], [7.672, 8.063, 20.658], [7.669, 12.107, 20.771], [7.707, 3.986, 20.583], [4.598, 8.092, 21.575], [4.647, 12.057, 21.681], [4.623, 3.992, 21.47], [1.923, 6.093, 21.709], [1.939, 10.103, 21.735], [1.952, 1.834, 21.771], [6.2, 5.996, 23.16], [6.272, 9.993, 23.252], [6.261, 2.028, 23.198], [8.921, 8.116, 23.326], [8.93, 12.066, 23.406], [8.927, 3.959, 23.222], [3.37, 8.146, 24.282], [3.45, 12.064, 24.388], [3.411, 3.954, 24.122], [6.646, 7.916, 25.368], [6.502, 12.152, 25.219], [6.648, 4.038, 25.343], [0.587, 5.984, 25.298], [0.481, 10.045, 25.596], [0.719, 2.008, 25.405], [4.646, 6.013, 26.808], [5.105, 10.018, 27.002], [4.846, 2.09, 26.891], [2.51, 8.413, 27.06], [2.295, 12.047, 27.143], [2.444, 3.831, 26.94]]}}], "notes_on_the_results": {"notes": ["in cell 1 the two interfaces together are rich in the semiconductor's anions, as the search could choose among a face's endings and add atoms; a real contact with fewer to draw on could have another barrier", "in its cell the two crystals have mixed, so the interface isn't abrupt: the barrier there is that of the mixed layer found, and not of the contact's own crystal and face, and the interface energy includes the heat of that reaction, as far as this thin cell and short search let it go", "the search could add or remove atoms at the chemical potentials given, as if from a reservoir, and the interface energy includes what that gained; had the two crystals been their only source, with pure elements left over, the same cells would give −0.28 J/m², or less if those elements reacted in turn", "the calculated gap is 0.2 to 0.4 eV narrower than the measured one"]}, "run_times": ["structure search with the learned potential PET-MAD (165 atoms): 813 s on 16 vCPUs (AMD EPYC).", "r²SCAN relaxation in our DFT code (165 atoms): 323 s on 60 vCPUs (AMD EPYC).", "r²SCAN single point in our DFT code (165 atoms): 490 s on 60 vCPUs (AMD EPYC)."]}